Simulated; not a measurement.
{"formula": "Co3Ru", "space_group": "I4/mmm", "property": "Bader charges", "method": {"name": "r²SCAN, with Bader's analysis of the density", "program": "our DFT code", "known_error": "In our tests on over 100 crystals, our DFT code's and VASP's mean charges of an element differed by 0.01 e in the median, and by about 0.3 e at most, in perchlorates, where our DFT code's match a calculation with all the electrons."}, "notes": ["A Bader charge is not an oxidation state: in a salt it's usually smaller, and in an alloy it also counts how the atoms share the space.", "Our own script averages the atoms' charges, and gives any maximum of the density on a bond between two like atoms of a non-metal or metalloid to those atoms.", "Electrons between the atoms, as in an electride, count as an atom's unless the density has a maximum there.", "The remaining notes are on the crystal's structure and ground state.", "r²SCAN puts the magnetic metals Cr, Fe and Co too low in energy beside many of their compounds, so one that has been made can seem unstable, most of all where that element is among its competing phases.", "r²SCAN can give a metal moments that are too large, or that the real one lacks, and can choose the wrong order."], "caution": "The crystal's structure or ground state is in some doubt; see the notes after the results.", "values": {"mean_charges_e": {"Co": 0.12, "Ru": -0.37}, "mean_basin_volumes_Å3": {"Co": 10.8, "Ru": 15.1}}, "structure": {"cell": {"a": 3.637, "c": 7.188}, "sites": [["Co", "2a", 0, 0, 0], ["Co", "4d", 0, 0.5, 0.25], ["Ru", "2b", 0, 0, 0.5]], "relaxed_in": "r²SCAN", "starting_structure": "a calculated one from the Open Quantum Materials Database"}, "ground_state": {"method": "r²SCAN", "program": "our DFT code", "energy_above_hull_meV_per_atom": 139, "magnetic_order": "ferromagnetic"}, "notes_on_the_results": {"notes": ["The remaining notes are on the crystal's structure and ground state.", "Learned potentials relaxed some other structures of this formula and put them higher, and DFT didn't calculate them, so one may still be lower.", "The ground state leaves out spin–orbit coupling, which is strong on Ru, and can change or remove the moments, and with them the order and any gap."]}, "run_times": {"this_property": ["Our DFT code, r²SCAN single point with Bader charges (4 atoms, 4,500 k-points, spin-polarised): 1.9 min on 4 vCPUs (AMD EPYC)."]}}